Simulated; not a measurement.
{"formula": "C10H22Cl4N2Pd", "space_group": "P2_1/c", "property": "spin–orbit splittings at the band edges", "method": {"name": "r²SCAN with spin–orbit coupling", "program": "dft", "known_error": "In our tests on 11 semiconductors with no atom heavier than tellurium, r²SCAN's split-off energies were typically 5% under the measured ones (in Carrier and Wei, arXiv:cond-mat/0403409), while its gaps are usually too narrow, and its spin splittings have had only one test against measurement (Sakano et al., arXiv:1205.3005)."}, "notes": ["The bands, and so the gap, were made self-consistent with spin–orbit coupling, with no atom moved.", "The crystal has an inversion, which with time reversal keeps every level twofold, so no band's spins are split.", "Coordinates of k are in the reciprocal axes of the conventional cell.", "The remaining notes are on the crystal's structure and ground state.", "In a crystal of molecules, the gap in r²SCAN+rVV10 was typically 35 to 45% narrower than by G₀W₀ in our tests."], "structure": {"cell": {"a": 11.107, "b": 7.2, "c": 9.441, "beta": 91.68}, "sites": [["N", "4e", 0.1807, 0.0097, 0.5726], ["H", "4e", 0.099, 0.548, 0.0979], ["H", "4e", 0.1529, 0.5254, 0.8532], ["H", "4e", 0.1709, 0.1526, 0.5663], ["H", "4e", 0.2193, 0.7167, 0.9452], ["H", "4e", 0.2335, 0.022, 0.7871], ["H", "4e", 0.266, 0.6889, 0.1984], ["H", "4e", 0.3386, 0.1586, 0.3869], ["H", "4e", 0.3674, 0.5508, 0.7989], ["H", "4e", 0.3927, 0.185, 0.6575], ["H", "4e", 0.4457, 0.6915, 0.0238], ["H", "4e", 0.4525, -0.0105, 0.7471], ["Pd", "2a", 0, 0, 0], ["C", "4e", 0.2196, 0.5658, 0.934], ["C", "4e", 0.2679, 0.5376, 0.1902], ["C", "4e", 0.3434, 0.0074, 0.401], ["C", "4e", 0.393, 0.0326, 0.6589], ["C", "4e", 0.4378, 0.5391, 0.0169], ["Cl", "4e", 0.0155, 0.2227, 0.8247], ["Cl", "4e", 0.2024, 0.0439, 0.0622]], "relaxed_in": "r²SCAN+rVV10", "starting_structure": "a measured one from the Crystallography Open Database"}, "values": {"r²SCAN_gap_without_the_coupling_eV": 2.18, "r²SCAN_gap_with_the_coupling_eV": 2.1, "valence_top_at": "Γ", "conduction_bottom_at": "zone-boundary point k = (0, 0.5, 0)", "valence_spin_splitting_meV": 0, "valence_spin_splitting_coefficient_α_eV_Å": 0, "conduction_spin_splitting_meV": 0, "conduction_spin_splitting_coefficient_α_eV_Å": 0}, "ground_state": {"method": "r²SCAN+rVV10", "program": "dft", "energy_above_hull_meV_per_atom": 67, "magnetic_order": "none"}, "notes_on_the_results": {"notes": ["Without the coupling, neither edge is a threefold level that lies clear of the other bands, so no split-off energy is given."]}, "run_times": {"this_property": ["r²SCAN single point, 2 runs (78 atoms): 7 s (18 k-points) and 33 s (60 k-points) on 16 vCPUs.", "r²SCAN single point with band energies, 2 runs (78 atoms, 18 k-points): 11 s (bands at 30 k-points) and 52 s (bands at 60 k-points) on 16 vCPUs.", "r²SCAN+SOC single point with band energies (78 atoms, 18 k-points, with a search for the band edges over many further k-points): 65 s on 16 vCPUs (Intel Xeon).", "Together these used 45 vCPU-minutes."]}}